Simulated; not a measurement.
{"formula": "La3Ti2O7", "space_group": "I4/mmm", "property": "surface energy and work function", "of": {"face": "(0 0 1)", "termination": "O, with La at 0.35 Å beneath it as cut"}, "method": {"name": "r²SCAN on a slab", "program": "dft", "known_error": "In our r²SCAN tests on four faces of Fe and Ni, work functions were 0.25 to 1.0 eV too low, and Fe's mean surface energy matched measurement; other magnets' are untested."}, "notes": ["The slab was started in the crystal's magnetic order, and no other was tried at the face.", "The surface stress is rough: in our test on one face of a metal, it went from 0.8 to 1.9 N/m with the mesh and the thickness.", "The moments are sizes, for each element's outermost atoms, however deep those lie. Each is within a sphere whose radius is about 0.4 of its atom's shortest bond, so a change in that bond at the face changes the value by that alone.", "The cut breaks 13.0 La–O (2.34 Å) bonds per nm², for the two new faces together.", "The slab's atoms weren't shaken in DFT, so any distortion that orders the orbitals at the face may have been missed. In our tests with a U on six faces whose ions have a choice of orbitals, shaking lowered two surface energies, by 12 and 23%.", "The slab is bare and stoichiometric. A learned potential (PET-OMat) chose its cut and starting positions, from which r²SCAN relaxed it. A reconstruction may have been missed, and no other thickness was tried.", "The remaining notes are on the crystal's structure and ground state.", "Without a U, r²SCAN can turn an insulating oxide or halide with moments into a metal.", "r²SCAN can give a metal moments that are too large, or that the real one lacks, and can choose the wrong order."], "caution": "Some of these results are doubtful; see the notes after them.", "structure": {"cell": {"a": 3.924, "c": 20.527}, "sites": [["La", "2a", 0, 0, 0], ["La", "4e", 0, 0, 0.1846], ["Ti", "4e", 0, 0, 0.4032], ["O", "2b", 0, 0, 0.5], ["O", "4e", 0, 0, 0.2984], ["O", "8g", 0, 0.5, 0.0973]], "relaxed_in": "r²SCAN", "starting_structure": "a calculated one from the Alexandria database", "slab": {"atoms": 24, "thickness_A": 20.5, "surface_cell": {"a": 3.92, "b": 3.92, "gamma": 90.0}}}, "values": {"surface_energy_J_per_m2": 1.24, "work_function_eV": 2.26, "tensile_surface_stress_averaged_over_directions_N_per_m": 1.4, "outer_atoms_move_out_from_slab_middle_A": {"O": -0.09}, "moment_within_spheres_of_topmost_atoms_μB": {"Ti": 0.36}, "their_moment_within_spheres_in_the_crystal_μB": {"Ti": 0.43}}, "ground_state": {"method": "r²SCAN", "program": "dft", "energy_above_hull_meV_per_atom": 73, "magnetic_order": "antiferromagnetic"}, "notes_on_the_results": {"notes": ["Those differ slightly, which adds to the error of any difference between the runs, and can by itself fail a check.", "In r²SCAN+U (U = 1.4 eV on Ti) the crystal is a metal. Here it's relaxed and cut without the U, which our slabs keep only for closed shells, or for magnets with a clear gap. The slab's d or f electrons may still have settled in other orbitals than the crystal's, which isn't checked directly.", "Another cut of this face gives 1.17 J/m², as the mean of its two sides."]}, "run_times": {"this_property": ["The learned potential PET-OMat, first guess at the structure, which DFT may not use (12 atoms): 7 s on 4 vCPUs (Intel Xeon).", "The learned potential PET-OMat, screening and relaxations of candidate slabs, 4 runs: from 88 s (at most 96 atoms, 1 face) to 7.1 min (at most 96 atoms, 13 faces) on 16 vCPUs (AMD EPYC), summing to 15 min.", "r²SCAN relaxation in a fixed cell, 3 runs (spin-polarised, cell with vacuum): from 4.8 min (48 atoms, 50 k-points, 6 steps) to 17 min (72 atoms, 20 k-points, 8 steps) on 16 vCPUs (AMD EPYC), summing to 34 min.", "r²SCAN single point, 9 runs (spin-polarised): from 68 s (12 atoms, 1,372 k-points) to 12 min (72 atoms, 42 k-points, cell with vacuum) on 16 vCPUs, summing to 47 min.", "r²SCAN relaxation in a fixed cell, 2 runs (spin-polarised, cell with vacuum): 9.8 min (24 atoms, 100 k-points, 5 steps) and 39 min (36 atoms, 40 k-points, 11 steps) on 16 vCPUs (AMD EPYC).", "r²SCAN single point (24 atoms, 196 k-points, spin-polarised, cell with vacuum): 5.5 min on 16 vCPUs (Intel Xeon).", "Together these used 40 vCPU-hours.", "These runs were for 5 cuts of its faces together."]}}